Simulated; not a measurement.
{"formula": "YTi0.375Al0.625O3", "space_group": "Pnma", "property": "random alloy", "of": {"alloy": "YTi1-xAlxO3", "x": 0.625}, "method": {"name": "r²SCAN+U (U = 1.4 eV on Ti) on a special quasirandom cell of 80 atoms, at 0 K and without the entropy of mixing; the gap is HSE06's without spin–orbit coupling, from that cell's highest filled level to its lowest empty one", "program": "The DFT code, and icet 4.0 for the arrangement", "known_error": "In our tests on seven magnetic oxides of Ti or V, HSE06's gap was 0.9 to 2.2 eV wider than the measured one."}, "notes": ["The gap is that of one small arrangement, whose outermost levels may lie on a few atoms, so it can differ in a larger cell.", "HSE06 can hold up the moments of an open d shell, and open a false gap in a compound that is really a metal, or make a real gap far too wide.", "r²SCAN+U can choose the wrong magnetic order for an end member, or give one to a crystal that really has none.", "The distances are means over each shared site's 6 nearest atoms.", "Our list of phases has no other structure of this formula, so none was compared."], "caution": "Some of these results are doubtful; see the notes after them.", "structure": {"cell": {"a": 5.508, "b": 7.457, "c": 5.241}, "sites": [["Y", "4c", 0.0654, 0.25, 0.4829], [{"Ti": 0.375, "Al": 0.625}, "4a", 0, 0, 0], ["O", "4c", 0.4699, 0.25, 0.6001], ["O", "8d", 0.1976, 0.5505, 0.698]], "relaxed_in": "r²SCAN+U", "starting_structure": "one between the relaxed YTiO3 and YAlO3, both begun in the structure of YTiO3, which is a measured one from the Crystallography Open Database"}, "values": {"band_gap_eV": 2.4, "mixing_energy_meV_per_atom": 17.2, "interaction_parameter_eV_per_shared_site": 0.367, "formation_energy_eV_per_atom": -3.66, "net_spin_moment_μB_per_atom": 0.07, "mean_sizes_of_spin_moments_in_atomic_spheres_μB": {"Ti": 0.66}, "density_g_per_cm3": 5.3, "volume_Å3_per_atom": 10.76, "volume_above_vegards_law_percent": 0.6, "mean_nearest_neighbour_distances_Å": {"Ti–O": 2.03, "Al–O": 1.93}}, "ground_state": {"method": "r²SCAN+U", "program": "dft", "energy_above_hull_meV_per_atom": 17}, "notes_on_the_results": {"notes": ["The cell's spins were started in the ferromagnetic order that was found for YTiO3, with its ions' orbitals filled as in the end members. No other start was tried, so a lower state may exist, and a real alloy's spins may be disordered. The mixing energy is taken from each end member's own lowest state, which for YAlO3 has no moments.", "A U can give moments to a compound with one d electron that really has none, as it does the metal SrVO₃, and VO₂, whose ions really pair. An end member here has similarly small moments, so the alloy's values may share that doubt.", "The structure is the supercell's average, in YTiO3's symmetry, and the atoms lie up to 0.11 Å from its sites. A learned potential took the relaxation's first steps, and DFT finished it.", "The formation energy is relative to hcp Y (ferromagnetic in r²SCAN, unlike the real metal; the moments lower it by about 40 meV per atom), fcc Al, Ti's fitted energy and O₂'s fitted energy."]}, "run_times": {"this_property": ["r²SCAN+U single point, 14 runs (spin-polarised): from 8 s (20 atoms, 36 k-points) to 4.7 min (80 atoms, 48 k-points) on 16 vCPUs, summing to 9.0 min.", "r²SCAN+U single point, 18 runs: from 7 s (20 atoms, 24 k-points, spin-polarised, light settings) to 7.1 min (40 atoms, 100 k-points, spin-polarised) on 4 vCPUs, summing to 15 min.", "r²SCAN+U search for the lowest filling of the orbitals, 2 runs (20 atoms, 18 k-points, spin-polarised, light settings): 13 to 68 s each on 4 vCPUs (Intel Xeon 6975P-C).", "r²SCAN+U relaxation (20 atoms, 90 k-points, spin-polarised, 8 steps): 5 s on one H100 GPU.", "r²SCAN+U relaxation (80 atoms, 3×3×3 k-mesh, spin-polarised, 6 steps): 6.0 min on 16 vCPUs (AMD EPYC).", "r²SCAN+U single point with band energies, 2 runs (20 atoms, 200 k-points, spin-polarised): 33 s (bands at 15 k-points) and 73 s (bands at 72 k-points) on 4 vCPUs.", "r²SCAN+U single point with band energies, 3 runs (spin-polarised): from 16 s (20 atoms, 200 k-points, bands at 10 k-points) to 7.2 min (80 atoms, 48 k-points, bands at 37 k-points) on 16 vCPUs, summing to 14 min.", "The learned potential PET-MAD, first guess at the structure, which DFT may not use (20 atoms): 10 s on 4 vCPUs (Intel Xeon).", "r²SCAN single point, 3 runs (20 atoms): from 13 s (54 k-points, spin-polarised) to 24 s (200 k-points) on 4 vCPUs (AMD EPYC), summing to 58 s.", "r²SCAN relaxation (20 atoms, 54 k-points, 5 steps): 8 s on 16 vCPUs (AMD EPYC).", "r²SCAN relaxation (20 atoms, 36 k-points, 6 steps): 12 s on 4 vCPUs (AMD EPYC).", "r²SCAN single point with band energies, 2 runs (20 atoms, 200 k-points): 8 s (bands at 12 k-points) and 12 s (bands at 80 k-points) on 16 vCPUs (AMD EPYC).", "The learned potential PET-OMat, relaxations of the shaken end members, with the choice of their supercell (80 atoms): 25 s on 4 vCPUs (Intel Xeon).", "icet and the learned potential PET-OMat, search for a special quasirandom structure, and its relaxation to start DFT from (80 atoms): 32 s on 4 vCPUs (Intel Xeon).", "HSE06 single point with band energies (80 atoms, 8 k-points, bands at 1 k-point, spin-polarised): 5.0 min on 32 vCPUs (AMD EPYC).", "Together these used 12 vCPU-hours and 5 s of an H100.", "Its runs, timed or not, include those on its pure end members."]}}